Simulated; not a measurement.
{"formula": "Rh3AuAl4", "space_group": "P4/mmm", "property": "Mössbauer parameters", "of": {"nucleus": "197Au"}, "method": {"name": "r²SCAN", "program": "dft", "known_error": "Those of linear gold(I) were 11 to 38% too small, and those of square-planar gold(III) up to 1.9 mm/s off, most of all where the measured one is near zero."}, "notes": ["Spin–orbit coupling is left out, which can move the gradients at and beside Au. In our tests it moved some heavy elements' by next to nothing, and Bi's in Bi₂Se₃ by over half.", "The line was fitted to shifts from −1.47 to +2.45 mm/s, so one outside that range may be further off."], "values": {"sites": {"Au": {"isomer_shift_mm_per_s": null, "quadrupole_splitting_mm_per_s": 0.77, "Vzz_1e21_V_per_m2": 7.29, "asymmetry": 0, "Vzz_axis": "along c"}}}, "structure": {"cell": {"a": 2.974, "c": 12.595}, "sites": [["Rh", "1a", 0, 0, 0], ["Rh", "2g", 0, 0, 0.24], ["Au", "1b", 0, 0, 0.5], ["Al", "2h", 0.5, 0.5, 0.1195], ["Al", "2h", 0.5, 0.5, 0.3573]], "relaxed_in": "r²SCAN", "starting_structure": "a calculated one from the Alexandria database"}, "ground_state": {"method": "r²SCAN", "program": "dft", "energy_above_hull_meV_per_atom": 42, "magnetic_order": "none"}, "notes_on_the_results": {"notes": ["The parameters are for atoms at rest. Velocities are for the γ ray of 77.3 keV. The splitting has the sign of eQVzz, for the ground level's tabulated quadrupole moment Q of +547 mb (Stone, IAEA, INDC(NDS)-0833, 2021).", "At Au the isomer shift comes out as +2.98 mm/s.", "By Löwdin's projections in the DFT code, Au's d orbitals hold 9.60 electrons, and dxy + dx²−y² − (dxz + dyz)/2 − dz² is +0.02, with z along the axis of Vzz. These counts move charge from anions to cations, so they compare only between sites with like neighbours, and to about 0.03 electron. A positive imbalance makes Vzz more positive, but uneven p orbitals, which aren't counted, often outweigh it.", "The isomer shift is against a source in Pt, from the density at the nucleus by a straight line that is fitted to the measured shifts of 12 sites. It misses those by nearly a fifth of their range, so the shift isn't given as a value."]}, "run_times": {"this_property": ["r²SCAN single point with electric field gradients (8 atoms, 3,528 k-points): 53 s on 4 vCPUs (Intel Xeon).", "r²SCAN single point with electric field gradients on a coarser k-mesh as a check (8 atoms, 1,734 k-points): 41 s on 4 vCPUs (Intel Xeon).", "r²SCAN single point (8 atoms, 864 k-points): 15 s on 4 vCPUs (AMD EPYC).", "Together these used 7.3 vCPU-minutes."]}}